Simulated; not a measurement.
{"formula": "TaC", "space_group": "Fm-3m", "property": "dilute substitutional solute", "of": {"solute": "Rh"}, "method": {"name": "r²SCAN supercell, relaxed in a fixed cell and corrected for its strain", "program": "dft", "known_error": "In pure non-magnetic metals, plain r²SCAN missed 22 measured heats of solution by 0.13 eV on average and up to 0.5, 32 changes of volume by 0.6 Å³ and up to 3.8, with transition metals' the worst, and 18 bindings with a vacancy by 0.07 eV and up to 0.2, and all three heats at saturation were 0.3 to 0.7 eV too high; no compound was checked."}, "notes": ["One atom of Rh took the place of one of Ta or C in a supercell of 54 atoms that repeats every 9.5 Å, and the atoms were relaxed in the fixed cell. Each of two unlike sites was calculated.", "No site between the atoms was calculated. Each relaxation kept its starting symmetry, so a lower form with less would have been missed. Zero-point motion and the entropy of vibrations are left out.", "The values leave out spin–orbit coupling."], "values": {"replaces": "Ta", "heat_of_solution_from_its_element_eV": 2.57, "chemical_potential_of_the_replaced_atom_for_that_heat_from_its_element_eV": -1.38, "heat_of_solution_at_saturation_eV": 2.98, "change_of_volume_Å3_per_solute_atom": -0.8, "strongest_binding_with_a_neighbouring_vacancy_that_is_not_rare_at_that_chemical_potential_eV": 1.2, "that_vacancy_is_of": "C"}, "structure": {"cell": {"a": 4.462}, "sites": [["Ta", "4a", 0, 0, 0], ["C", "4b", 0.5, 0.5, 0.5]], "relaxed_in": "r²SCAN", "starting_structure": "a measured one from the Crystallography Open Database"}, "ground_state": {"method": "r²SCAN", "program": "dft", "energy_above_hull_meV_per_atom": 0, "magnetic_order": "none"}, "notes_on_the_results": {"notes": ["Its heat of solution on Ta is 2.57 eV, counted from fcc Rh (space group Fm-3m). That is for the growth of the host that favours the solute most, with a chemical potential, counted from the element at 0 K, of −1.38 eV for Ta, in equilibrium with elemental C. It would be 3.48 eV on C, in the growth that favours each. So those differences aren't site preferences. In a growth in which the host is poorest in Ta, the Rh prefers the site of Ta to that of C by 1.26 eV. In a growth in which the host is poorest in C, the Rh prefers the site of Ta to that of C by 0.55 eV. At saturation the heat on Ta is 2.98 eV, with chemical potentials, counted from the elements at 0 K, of −0.41 eV for Rh and −1.38 eV for Ta, in equilibrium with elemental C and solid TaRh₃ from the Materials Project. The higher that is, the less dissolves.", "Relaxing moves the nearest atoms: 6 C by under 0.01 Å on average. By the cell's stress and the host's bulk modulus, each atom of Rh would shrink the crystal by 0.8 Å³, or 7% of a mean atom's volume. The Rh has next to no moment.", "Its binding energy with a vacancy of C at 2.23 Å is 1.20 eV, so they attract. There the Rh, which is on Ta, moves 0.25 Å towards the empty site. With other neighbours it is −0.12 eV for Ta at 3.16 Å. Each is counted from the solute and the vacancy in cells of their own, with every cell corrected for its strain. A lone vacancy takes 0.65 eV on C and 1.86 eV on Ta, in the growth for which the heat of solution is given. A kind that takes over 0.3 eV more than the cheapest is rare, and its binding doesn't count."]}, "run_times": {"this_property": ["Choice of a supercell: 5 s on 16 vCPUs (Intel Xeon).", "r²SCAN single point, 3 runs (2 atoms, 18×18×18 k-mesh): 5 to 10 s each on 4 vCPUs (Intel Xeon), summing to 22 s.", "r²SCAN single point, 17 runs: from 12 s (54 atoms, 3×3×3 k-mesh, spin-polarised) to 80 s (53 atoms, 6×6×6 k-mesh) on 16 vCPUs, summing to 9.5 min.", "r²SCAN relaxation in a fixed cell, 12 runs (3×3×3 k-mesh): from 7 s (54 atoms, 5 steps) to 37 s (53 atoms, 7 steps) on 16 vCPUs, summing to 3.7 min.", "Together these used 3.6 vCPU-hours.", "Its runs, timed or not, include those on the perfect crystal, but not any shared ones behind its elements' energies and its competing phases."]}}